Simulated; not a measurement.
{"material": "amorphous Si₅₂B₃₆Sr₁₂ oxide", "nominal_atomic_percent": {"B": 13.33, "O": 62.96, "Si": 19.26, "Sr": 4.44}, "how_its_cells_were_made": "The learned potential PET-MAD-S 1.6 cooled 6 melts of about 100 atoms (starting temperature 4100 to 4500 K) at 110 to 120 K/ps, with its pressure corrected to DFT's, to 45% of their starting temperature, and then to 300 K in a few ps. VASP, in r²SCAN+rVV10 without spin, then relaxed each glass's atoms and volume at 0 K. Springs kept the hot anions from pairing. So fast a quench leaves more disorder than a real glass has, and the composition may really crystallise or unmix.", "cell": "Number 1 of 6. One cell's values scatter about the glass's.", "atoms_in_the_cell": {"B": 14, "O": 63, "Si": 19, "Sr": 4}, "structure": {"method": "A learned potential's quench, last relaxed in r²SCAN+rVV10 by our DFT code.", "cubic_cell_side_angstrom": 11.147, "positions_angstrom": {"B": [[6.53, 7.95, 7.43], [7.04, 1.7, 5.17], [4.85, 3.65, 10.21], [4.08, 0.36, 2.94], [4.16, 0.87, 7.91], [9.31, 6.09, 9.53], [10.89, 3.64, 6.33], [4.84, 10.66, 9.83], [10.12, 7.06, 2.11], [6.19, 5.32, 3.06], [1.46, 7.2, 2.41], [11.15, 0.47, 1.57], [3.96, 4.42, 6.21], [6.74, 9.56, 9.32]], "O": [[9.94, 7.06, 6.37], [9.81, 8.22, 2.8], [6.27, 5.99, 4.17], [3.16, 1.51, 8.62], [7.94, 1.64, 2.33], [9.5, 5.4, 3.96], [5.01, 5.18, 2.29], [4.71, 2.32, 10.53], [5.58, 0.37, 2.82], [2.11, 1.99, 11.11], [0.81, 7.05, 7.99], [8.15, 2.86, 0.05], [1.95, 6.38, 10.27], [4.76, 7.83, 2.49], [7.27, 4.6, 2.48], [4.92, 11.03, 8.49], [7.83, 2.41, 6.0], [10.41, 10.85, 2.68], [9.23, 0.87, 7.58], [3.72, 4.4, 10.07], [3.56, 3.39, 5.44], [0.64, 10.64, 0.68], [1.0, 1.26, 2.28], [5.88, 9.39, 4.25], [3.48, 8.27, 4.8], [0.33, 8.48, 10.24], [3.64, 1.19, 1.85], [0.13, 2.78, 5.39], [10.37, 10.79, 9.62], [10.58, 5.97, 9.98], [7.9, 9.89, 2.82], [5.87, 2.32, 4.72], [2.55, 6.38, 2.25], [9.71, 3.65, 2.0], [3.78, 11.05, 10.58], [0.38, 4.89, 6.41], [8.96, 7.24, 8.84], [7.75, 2.81, 8.6], [1.47, 8.33, 3.12], [7.32, 0.4, 4.85], [3.39, 5.69, 6.18], [9.1, 6.28, 1.63], [10.2, 1.31, 0.85], [8.39, 5.13, 9.72], [0.28, 6.65, 1.93], [3.63, 10.16, 2.98], [9.85, 9.45, 7.5], [7.87, 10.23, 9.02], [5.91, 9.99, 10.33], [6.26, 8.46, 8.64], [4.04, 6.6, 8.72], [7.71, 8.21, 6.76], [3.57, 1.05, 4.21], [4.48, 1.2, 6.64], [1.19, 7.0, 5.28], [2.38, 3.5, 2.23], [4.27, 6.63, 0.24], [9.46, 9.47, 0.58], [9.9, 3.44, 7.27], [1.25, 9.66, 5.47], [4.98, 4.47, 7.18], [5.69, 7.09, 6.79], [6.1, 4.18, 10.19]], "Si": [[4.41, 8.92, 3.64], [2.26, 2.06, 1.62], [9.31, 10.67, 8.44], [4.55, 6.08, 7.3], [1.84, 8.43, 4.74], [8.69, 2.38, 7.36], [9.39, 9.7, 2.2], [3.5, 6.01, 10.13], [7.65, 3.71, 9.93], [9.18, 8.0, 7.44], [3.32, 1.43, 10.25], [6.7, 10.68, 3.61], [0.34, 6.49, 6.54], [4.36, 1.97, 5.24], [8.88, 4.92, 2.58], [10.81, 9.84, 10.85], [9.02, 2.27, 1.36], [0.63, 7.02, 9.62], [4.13, 6.49, 1.85]], "Sr": [[0.78, 0.58, 4.6], [8.02, 7.41, 4.44], [0.83, 4.48, 3.68], [5.84, 2.57, 1.79]]}}, "density": {"method": "The volume that VASP's r²SCAN+rVV10 gave after the learned potential's quench.", "known_error": "It was 4% from the measured density (root mean square) in 45 oxide glasses and dense films.", "g_per_cm3": 2.45}, "thermal_conductivity": {"method": "Calculated by the harmonic theory of Allen and Feldman, in r²SCAN+rVV10 without spin, by our plane-wave PAW DFT code. That relaxed the cell's atoms again at its volume, to 0.003 eV/Å, and found its force constants by perturbation theory, at 500 eV and Γ. They were interpolated to 4×4×4 wavevectors, with the long-ranged forces of the Born charges. A mode's diffusivity sums its couplings to the others by the heat flux, and we gave that sum's delta function a Gaussian's standard deviation of 1.6 meV, which is four spacings of the lower half of the modes. The modes have Bose–Einstein statistics, and the structure is frozen at every temperature. Anharmonicity, the long free paths of sound waves, any electrons' heat and a film's interfaces are left out.", "known_error": "It usually reads low, and it failed its check on films. For about 55 bulk oxide glasses at room temperature, it gave a median 0.8 of the measured value, and 0.65 to 1.1 for eight in ten. About a quarter of those were measured as diffusivities, which we multiplied by our own heat capacities. For 19 oxide and nitride films the median was 0.8 too, but that range was 0.5 to 1.6, and it predicted the changes between one laboratory's films no better than assuming none. In–Zn and In–Ga–Zn oxides read 0.45 to 0.75, and no oxide of Hf or Zr could be checked. Other temperatures are nearly unchecked, and the cold values can be much lower still, as Si₃N₄'s was at 100 K.", "at_300_k_w_per_m_k": 0.69, "along_x_y_and_z_at_300_k_w_per_m_k": [0.767, 0.763, 0.541], "by_temperature_w_per_m_k": {"100 K": 0.356, "150 K": 0.482, "200 K": 0.572, "250 K": 0.639, "300 K": 0.69, "400 K": 0.763, "500 K": 0.811, "600 K": 0.843}}, "dielectric_response": {"method": "Perturbation theory in r²SCAN+rVV10 by our DFT code, on a shifted 2×2×2 mesh, with the ions' part from the harmonic modes at Γ. One soft mode can dominate that part in a cell.", "known_error": "These weren't themselves checked against measurements. In 356 oxide cells both constants were a median 2% above those of a method in VASP, whose static constant erred by about 25% against measured oxides. That one was 1.6 to 1.8 times too high for five of nine films with much La or Zr, and only 0.4 to 0.6 of the four highest measured constants, those of Nb₂O₅, SrTa₂O₆, LaLuO₃ and a bismuth borate.", "electronic_dielectric_constant": 2.28, "static_dielectric_constant": 5.05, "mean_born_charges_e": {"B": 2.2, "O": -1.61, "Si": 3.21, "Sr": 2.39}}, "run_times": ["r²SCAN+rVV10 relaxation, perturbation theory with a field and Allen–Feldman sums in our DFT code (100 atoms): 395 s on 16 vCPUs (AMD EPYC)."]}